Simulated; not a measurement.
{"formula": "Sn3SeS2", "space_group": "Immm", "property": "plasma frequency and Fermi velocity", "method": {"name": "r²SCAN+rVV10", "program": "The DFT code and BoltzTraP2 26.3.1", "known_error": "In our tests on 28 metals, its plasma frequencies missed the measured ones by 13% in the median and were mostly too high, most of all in the magnets Fe and FeSn, at 1.7 and 2.6 times the measured."}, "notes": ["The remaining notes are on the crystal's structure and ground state.", "The ground state's two gaps alone don't show whether spin–orbit coupling has inverted the bands."], "caution": "Some of these results are doubtful; see the notes after them.", "values": {"plasma_frequency_eV": null, "rms_fermi_velocity_1e5_m_per_s": null, "resistivity_times_mean_free_path_1e-16_ohm_m2": null}, "structure": {"cell": {"a": 4.134, "b": 5.857, "c": 12.405}, "sites": [["Sn", "2a", 0, 0, 0], ["Sn", "4i", 0, 0, 0.3271], ["Se", "2d", 0.5, 0, 0.5], ["S", "4j", 0.5, 0, 0.1649]], "relaxed_in": "r²SCAN+rVV10", "starting_structure": "a calculated one from the Alexandria database"}, "ground_state": {"method": "r²SCAN+rVV10", "program": "dft", "energy_above_hull_meV_per_atom": 80, "magnetic_order": "none"}, "notes_on_the_results": {"notes": ["The sums over the Fermi surface are at 300 K, without spin–orbit coupling. The plasma frequency is Drude's, unscreened. All electrons are taken to have one mean free path λ, which isn't calculated. Correlations that make electrons heavier are left out. The figures below failed a check, so they are only a guide, and aren't given as values.", "The plasma frequency is 0.50 eV along b, 0.50 along c and 0.49 along a, with a root mean square of 0.50. The root-mean-square velocity is 4.88 × 10⁵ m/s. On their own k-mesh, these sums have 0.010 states per eV and atom at the Fermi level.", "The resistivity times λ is 1100 × 10⁻¹⁶ Ω m² in all directions. A product of over 999 isn't given as a value, since it is only rough, and the k-mesh's noise can make it far too low.", "With under 0.02 states per eV and atom at the Fermi level the sums are unsure, since the k-meshes may miss or misjudge such small pockets of carriers. The valence and conduction bands overlap by next to nothing, if at all, so the number of carriers depends strongly on the temperature.", "These figures aren't settled: between the two densest k-meshes that were used, the lowest, the middle and the highest plasma frequency differ by 0.14, 0.15 and 0.14 eV, and their root mean square by 29%.", "These figures fail our check of the slopes at some points, where the interpolated ones are about 13% too shallow.", "The remaining notes are on the crystal's structure and ground state.", "The ground state's bands, in r²SCAN+rVV10, touch or overlap only slightly, and that functional can close a real gap."]}, "run_times": {"this_property": ["r²SCAN+rVV10 single point with band energies (6 atoms, 144 k-points, bands at 93 k-points): 12 s on 4 vCPUs (AMD EPYC).", "r²SCAN+rVV10 single point with band energies, 15 runs (6 atoms, 144 k-points): from 6 s (bands at 320 k-points) to 24 s (bands at 2,586 k-points) on 16 vCPUs (AMD EPYC), summing to 3.6 min.", "BoltzTraP2, band interpolation and Boltzmann transport, 4 runs (6 atoms): from 4 s (2 bands, 93 irreducible k-points) to 18 s (3 bands, 1,634 irreducible k-points) on 4 vCPUs (AMD EPYC), summing to 33 s.", "BoltzTraP2, band interpolation and Boltzmann transport, 2 runs (6 atoms, 3 bands): 51 s (4,232 irreducible k-points) and 8.6 min (12,926 irreducible k-points) on 32 vCPUs (Intel Xeon).", "Together these used 6.0 vCPU-hours."]}}